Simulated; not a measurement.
{"formula": "CdZnTe2", "space_group": "R3m", "property": "Pockels effect", "method": {"name": "r²SCAN perturbation theory for χ⁽²⁾, the Raman tensors and the Born charges, and r²SCAN+rVV10 finite displacements for the vibrations at Γ, in a clamped cell at 0 K and at low optical frequency", "program": "The DFT code, with our own scripts for combining those by Veithen, Gonze and Ghosez's formula", "known_error": "In our tests on three crystals whose gaps in r²SCAN are under 1.5 eV, CdSe's r was 0.9 times the measured one, GaAs's 1.4 times, and CuCl's had the wrong sign."}, "notes": ["r is in Voigt's notation, with x along a and z along c. Symmetry gives the entries that aren't listed, and all change sign in the inverted crystal.", "Each largest value is over all polarisations of the light and directions of the field. The field's sense, which isn't given, is the one that makes r positive, and its parts' signs follow that.", "A field E changes the refractive index n by −n³rE/2.", "The values leave out spin–orbit coupling.", "The remaining notes are on the crystal's structure and ground state.", "The gap in r²SCAN+rVV10 is typically 20 to 30% too narrow, by our tests.", "With spin–orbit coupling a gap in r²SCAN+rVV10 is usually too narrow, so it needn't be nearer the real one than the gap without."], "values": {"largest_r_pm_per_V": 5.97, "largest_n3r_pm_per_V": 130, "largest_n3r_over_the_permittivity_along_the_field_pm_per_V": 12.4, "of_the_largest_r": {"light_polarised": "along c", "field": "along c", "electrons_part_pm_per_V": 5.62, "ions_part_pm_per_V": 0.35, "clamped_permittivity_along_the_field": 10.5, "vibrations_that_give_most": [{"frequency_cm-1": 125, "part_pm_per_V": 0.25, "kinetic_energy": "56% on Te, 28% on Cd and 16% on Zn"}, {"frequency_cm-1": 176, "part_pm_per_V": 0.15, "kinetic_energy": "69% on Zn and 31% on Te"}, {"frequency_cm-1": 151, "part_pm_per_V": -0.05, "kinetic_energy": "54% on Te and 46% on Cd"}]}, "r_pm_per_V": {"r33": -5.97, "r22": 3.63, "r51": 2.5, "r13": 2.3}, "electrons_parts_pm_per_V": {"r33": -5.62, "r22": 3.26, "r51": 2.16, "r13": 2.18}, "ions_parts_pm_per_V": {"r33": -0.35, "r22": 0.37, "r51": 0.34, "r13": 0.12}, "refractive_indices_for_light_polarised": {"across c": 2.778, "along c": 2.792}}, "structure": {"cell": {"a": 4.446, "c": 21.933}, "sites": [["Cd", "3a", 0, 0, 0], ["Zn", "3a", 0, 0, 0.4977], ["Te", "3a", 0, 0, 0.128], ["Te", "3a", 0, 0, 0.6176]], "relaxed_in": "r²SCAN+rVV10", "starting_structure": "a calculated one from the Alexandria database"}, "ground_state": {"method": "r²SCAN+rVV10", "program": "dft", "energy_above_hull_meV_per_atom": 21, "magnetic_order": "none"}, "notes_on_the_results": {"notes": ["The electrons' response keeps r²SCAN's own gap, which is about 1.3 eV on its k-mesh, though a mesh can miss the band edges. The cell is clamped, as above its acoustic resonances, so the part that a piezoelectric strain adds is left out.", "The product n³r is largest for about the same light and field as r.", "The ratio of n³r to the clamped permittivity along the field is largest for about the same light and field as r.", "The remaining notes are on the crystal's structure and ground state.", "Another structure of this formula, one from the Materials Project in space group I-42d, lies 18 meV per atom below the crystal."]}, "run_times": {"this_property": ["r²SCAN DFPT Raman tensors and χ⁽²⁾ with their ground state (4 atoms, 5×5×5 k-mesh, 12×12×12 k-mesh for the density and further k-points of its own for the field's response): 3.5 min on 16 vCPUs (AMD EPYC).", "r²SCAN+rVV10 finite-difference Γ-point phonons with their ground state (4 atoms, 196 k-points): 24 s on 16 vCPUs (AMD EPYC).", "r²SCAN DFPT permittivity and Born charges with their ground state (4 atoms, 196 k-points, 784-point k-mesh for the density and further k-points of its own for the field's response): 57 s on 4 vCPUs (AMD EPYC).", "Together these used 65 vCPU-minutes."]}}